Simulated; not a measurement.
{"formula": "Pu2Se3", "space_group": "Pnma", "property": "Bader charges", "method": {"name": "r²SCAN+rVV10, with Bader's analysis of the density", "program": "our DFT code", "known_error": "In our tests on over 100 crystals, our DFT code's and VASP's mean charges of an element differed by 0.01 e in the median, and by about 0.3 e at most, in perchlorates, where our DFT code's match a calculation with all the electrons."}, "notes": ["Sites are numbered by element in the order of the structure's list, and are given only where an element's atoms differ by 0.05 e or more.", "A Bader charge is not an oxidation state: in a salt it's usually smaller, and in an alloy it also counts how the atoms share the space.", "Our own script averages the atoms' charges, and gives any maximum of the density on a bond between two like atoms of a non-metal or metalloid to those atoms.", "Electrons between the atoms, as in an electride, count as an atom's unless the density has a maximum there.", "The values leave out spin–orbit coupling.", "The remaining notes are on the crystal's structure and ground state.", "A partly filled 5f shell has several states in r²SCAN, and a calculation can end in one that is up to 0.1 eV per atom above the lowest, with another gap and another ranking of the magnetic orders.", "r²SCAN puts the filled 5f levels of plutonium too high and the empty ones too low, which can close a gap, and then makes its magnetic order unreliable.", "r²SCAN+rVV10 can give a metal moments that are too large, or that the real one lacks, and can choose the wrong order."], "caution": "The crystal's structure or ground state is in some doubt; see the notes after the results.", "values": {"mean_charges_e": {"Pu": 1.71, "Se": -1.14}, "charges_of_unlike_sites_e": {"Se1": -1.13, "Se2": -1.11, "Se3": -1.17}, "mean_basin_volumes_Å3": {"Pu": 21.0, "Se": 28.7}}, "structure": {"cell": {"a": 11.268, "b": 4.092, "c": 11.104}, "sites": [["Pu", "4c", 0.0072, 0.25, 0.1863], ["Pu", "4c", 0.1894, 0.25, 0.5081], ["Se", "4c", 0.1211, 0.25, 0.9466], ["Se", "4c", 0.2707, 0.25, 0.1998], ["Se", "4c", 0.4491, 0.25, 0.8716]], "relaxed_in": "r²SCAN+rVV10", "starting_structure": "a calculated one from the Materials Project"}, "ground_state": {"method": "r²SCAN+rVV10", "program": "our DFT code", "energy_above_hull_meV_per_atom": 0, "magnetic_order": "ferromagnetic", "kind_of_order_is_decided_in_this_method": false}, "notes_on_the_results": {"notes": ["The remaining notes are on the crystal's structure and ground state.", "The ground state's moments on plutonium are the spins alone, without the orbital moments that spin–orbit coupling brings. The real moments on plutonium, and their order, may be quite different, or they may vanish.", "The magnetic order is undecided, since the lowest states are too close to rank with confidence.", "The ground state's bands, in r²SCAN+rVV10, touch or overlap only slightly, and that functional can close a real gap.", "Spin–orbit coupling takes the ground state's density of states at the Fermi level from 0.05 to 0.37 per eV per atom."]}, "run_times": {"this_property": ["Our DFT code, r²SCAN+rVV10 single point with Bader charges (20 atoms, 192 k-points, spin-polarised): 5.1 min on 16 vCPUs (AMD EPYC)."]}}